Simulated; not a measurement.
{"formula": "Sc3RuAl3Ge2", "space_group": "P-62m", "property": "optical response and colour of a metal", "method": {"name": "r²SCAN", "program": "dft", "known_error": "In our tests on 21 metals, its reflectance near 633 nm missed the measured one by 4 percentage points in the median, but by 19 to 28 in copper, TiN and AuAl₂, and in an earlier test by 38 in VN."}, "notes": ["The spectrum is that of independent particles, without local fields or spin–orbit coupling. The free electrons' damping isn't calculated, but taken as 0.1 eV. The transitions between bands are smeared by 0.1 eV, and their lifetimes, which would smooth peaks and dips, are left out.", "A reflectance is a flat surface's at normal incidence, and the colour is that of its mirror reflection in daylight. They and ε are means over polarisations. The film is free-standing and has that mean ε, and the sunlight is AM1.5G. The sphere is far smaller than the wavelength, and a value for a range is a mean over photon energy. The dip is the lowest clear local minimum from 390 to 750 nm, and its place is only rough.", "The lowest plasmon is taken as the first energy at which ε₁ rises through zero with an ε₂ under 2, or under 5 if that zero is sharp. The strongest peak of energy loss can lie far higher. Over 8 eV ε₁ often grazes zero, so the plasmon can be many eV wide, and another zero could have counted. Its energy hasn't been tested against measurement."], "structure": {"cell": {"a": 6.659, "c": 4.081}, "sites": [["Sc", "3f", 0.4187, 0, 0], ["Ru", "1a", 0, 0, 0], ["Al", "3g", 0.7659, 0, 0.5], ["Ge", "2d", "1/3", "2/3", 0.5]], "relaxed_in": "r²SCAN", "starting_structure": "a calculated one from the Alexandria database"}, "values": {"unscreened_plasma_energy_of_free_electrons_eV": 1.94, "least_unscreened_plasma_energy_over_polarisations_eV": 1.67, "polarisation_of_plasmon_and_onset": "along c", "lowest_plasmon_eV": 16.51, "interband_onset_eV": null, "reflectance_percent": {"450 nm": 52, "550 nm": 44, "633 nm": 49, "650 nm": 50}, "permittivity_at_633_nm": {"ε1": 10, "ε2": 20}, "dip_in_reflectance": {"wavelength_nm": 550, "reflectance_percent": 44}, "interband_ε2": {"0.5 eV": 15, "0.75 eV": 18, "1 eV": 24, "1.25 eV": 22, "1.5 eV": 18, "2 eV": 20, "3 eV": 21, "5 eV": 11}, "colour_CIELAB": {"L*": 74, "a*": 4, "b*": -5, "C*": 7}, "sunlight_absorbed_by_an_opaque_piece_percent": 50, "daylight_through_a_10_nm_film_percent": 24, "width_of_hyperbolic_range_eV": 0.0, "absorption_of_a_small_sphere_in_water_um2_per_um3": {"400 to 700 nm": 9.3, "700 to 1350 nm": 3.8}, "mean_interband_ε2_from_800_to_2500_nm": 20}, "ground_state": {"method": "r²SCAN", "program": "dft", "energy_above_hull_meV_per_atom": 0, "magnetic_order": "none"}, "notes_on_the_results": {"notes": ["The free electrons' plasma energy is 1.94 eV (1.7 across c and 2.4 along c). The plasmon is given for light polarised along c, where the crystal conducts best. That polarisation's ε₁ first rises through zero at 0.46 eV, but with an ε₂ of 26 that is too damped to count as a plasmon. The lowest zero that is sharp, or has little loss, is the plasmon at 16.51 eV.", "Up to 8 eV, the mean ε₂ of the transitions between bands has local peaks of 28 at 1.1 eV, 21 at 1.8 eV and 24 at 2.8 eV. For light polarised along c, the ε₂ of the transitions between bands is already over 1 at 0.3 eV, the lowest energy that is looked at, so no onset is given. A clear window, in which it stays under 1 just above the plasmon, is looked for only where the plasmon lies under 5 eV.", "The absorption of a small sphere of it in water has no strong, clear peak between 0.5 and 5 eV, but rises to 48 μm² per μm³ by 5 eV. The sphere's plasmon needs ε₁ near −3.5 and a small ε₂.", "From 3.34 eV to 3.72 eV, ε₁ is negative for one polarisation and positive for another, and that is the widest of several such stretches. But to count as hyperbolic it has to be larger in size than ε₂ in both, and no such range is 0.05 eV wide. Within that stretch it comes nearest at 3.52 eV, where ε is −3.2 + 17i across c and 3.2 + 17i along c."]}, "run_times": {"this_property": ["r²SCAN single point with independent-particle optics (9 atoms, 539 k-points, 111 bands, k·p interpolation between the k-points): 59 s on 4 vCPUs (AMD EPYC)."]}}